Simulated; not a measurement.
{"formula": "Hf2Cu2Ga3", "space_group": "Cmcm", "property": "orbital make-up of the electronic states", "method": {"name": "r²SCAN, with Löwdin's projections of the states", "program": "our DFT code", "known_error": "In our tests on 61 crystals, our DFT code and VASP agreed within 0.05 eV on a centre and 1 point on a share nine times in ten, but another choice of orbitals often changes a share by 10 to 60% of itself, and typically moves a centre by 0.1 eV, or by 0.3 for an early metal's d and 0.7 for a metal's p."}, "notes": ["Our DFT code projects the states on free atoms' orbitals, made orthogonal by Löwdin's method, and our own script averages over energy, so counts and shares are approximate.", "A shell's centre is the mean energy of the middle 80% of its filled states, over all its element's atoms, and its marks are the means around their 10% and 90% points. Its count includes its share of the bonds, so a formally empty shell has one too.", "Energies are from the Fermi level, and states are counted down to −12 eV, or −17 for Hf 5d, Ga 4s and Ga 4p. A shell may have gaps between its marks, so its centre is a mean and needn't be a level. Weight in a distant band can pull a mark far out, and the centre too.", "Densities of states are of both spins, and are converged to about 5%, except beside narrow peaks and in dips. Those at the Fermi level are averaged over about 0.1 eV, so beside a steep edge they take in its tail.", "The rest of the states lies in shells that aren't named, such as most elements' outer s, or in no orbital, as between the atoms. Most metals' empty p shells aren't projected on, so their neighbours' counts and shares take in part of that weight.", "These states are calculated without spin–orbit coupling, which would split Hf 5d."], "values": {"filled_shells": {"Hf 5d": {"electrons_per_atom": 3.1, "centre_eV": -2.22, "lower_mark_eV": -6.5, "upper_mark_eV": -0.4}, "Cu 3d": {"electrons_per_atom": 9.7, "centre_eV": -3.5, "lower_mark_eV": -4.5, "upper_mark_eV": -2.4}, "Ga 4s": {"electrons_per_atom": 1.1, "centre_eV": -7.16, "lower_mark_eV": -9.7, "upper_mark_eV": -2.6}, "Ga 4p": {"electrons_per_atom": 2.6, "centre_eV": -3.14, "lower_mark_eV": -7.2, "upper_mark_eV": -0.7}}, "states_at_the_fermi_level_per_eV_per_atom": 0.22, "mean_states_per_eV_per_atom_in_ranges_from_the_fermi_level": {"−1.5 to 0 eV": 0.58, "−0.3 to 0 eV": 0.32, "0 to 0.3 eV": 0.22, "0 to 1.5 eV": 0.3}, "shares_at_the_fermi_level_percent": {"Hf 5d": 52, "Ga 4p": 29, "Cu 3d": 11, "Ga 4s": 3, "the rest": 6}, "states_at_the_fermi_level_per_eV_per_atom_of_its_element": {"Hf 5d": 0.4, "Cu 3d": 0.084, "Ga 4s": 0.015, "Ga 4p": 0.15}}, "structure": {"cell": {"a": 4.015, "b": 17.285, "c": 6.434}, "sites": [["Hf", "4c", 0, 0.0427, 0.25], ["Hf", "4c", 0, 0.8435, 0.25], ["Cu", "8f", 0, 0.303, 0.55], ["Ga", "4c", 0, 0.2143, 0.25], ["Ga", "8f", 0, 0.4343, 0.0585]], "relaxed_in": "r²SCAN", "starting_structure": "a calculated one from the Alexandria database"}, "ground_state": {"method": "r²SCAN", "program": "our DFT code", "energy_above_hull_meV_per_atom": 21, "magnetic_order": "none"}, "notes_on_the_results": {"notes": ["Within 1.5 eV of the Fermi level the density of states, per eV and atom and averaged over about 0.1 eV, is highest (0.80) at −0.85 eV. Within 1.5 eV of the Fermi level it is lowest (0.17) at +0.45 eV."]}, "run_times": {"this_property": ["Our DFT code, r²SCAN single point with density of states (14 atoms, 486 k-points, 2,890-point k-mesh for the density of states): 61 s on 16 vCPUs (AMD EPYC)."]}}